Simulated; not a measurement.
{"formula": "YCu5In7", "space_group": "Imm2", "property": "optical response and colour of a metal", "method": {"name": "r²SCAN", "program": "dft", "known_error": "In our tests on 21 metals, its reflectance near 633 nm missed the measured one by 4 percentage points in the median, but by 19 to 28 in copper, TiN and AuAl₂, and in an earlier test by 38 in VN."}, "notes": ["The spectrum is that of independent particles, without local fields or spin–orbit coupling. The free electrons' damping isn't calculated, but taken as 0.1 eV. The transitions between bands are smeared by 0.1 eV, and their lifetimes, which would smooth peaks and dips, are left out.", "A reflectance is a flat surface's at normal incidence, and the colour is that of its mirror reflection in daylight. They and ε are means over polarisations. The film is free-standing and has that mean ε, and the sunlight is AM1.5G. The sphere is far smaller than the wavelength, and a value for a range is a mean over photon energy.", "r²SCAN puts the filled d bands of Cu too high, so any transitions from them begin too low, in a true metal by some tenths of an eV.", "The lowest plasmon is taken as the first energy at which ε₁ rises through zero with an ε₂ under 2, or under 5 if that zero is sharp. The strongest peak of energy loss can lie far higher. Over 8 eV ε₁ often grazes zero, so the plasmon can be many eV wide, and another zero could have counted. Its energy hasn't been tested against measurement."], "structure": {"cell": {"a": 5.573, "b": 9.336, "c": 9.296}, "sites": [["Y", "2a", 0, 0, 0], ["Cu", "2b", 0, 0.5, 0.2638], ["Cu", "8e", 0.2414, 0.2437, 0.7511], ["In", "2a", 0, 0, 0.3451], ["In", "2a", 0, 0, 0.6634], ["In", "2b", 0, 0.5, 0.7326], ["In", "4d", 0, 0.3082, 0.4868], ["In", "4d", 0, 0.3375, 0.0147]], "relaxed_in": "r²SCAN", "starting_structure": "a calculated one from the Materials Project"}, "values": {"unscreened_plasma_energy_of_free_electrons_eV": 4.87, "least_unscreened_plasma_energy_over_polarisations_eV": 4.62, "polarisation_of_plasmon_and_onset": "none, as they are those of the mean ε", "lowest_plasmon_eV": 12.27, "interband_onset_eV": null, "reflectance_percent": {"450 nm": 70, "550 nm": 71, "633 nm": 71, "650 nm": 71}, "permittivity_at_633_nm": {"ε1": -15, "ε2": 38}, "interband_ε2": {"0.5 eV": 89, "0.75 eV": 38, "1 eV": 30, "1.25 eV": 41, "1.5 eV": 48, "2 eV": 37, "3 eV": 14, "5 eV": 5.4}, "plasmonic_quality_−ε1/ε2_at_633_nm": 0.39, "colour_CIELAB": {"L*": 87, "a*": 0, "b*": 0, "C*": 1}, "sunlight_absorbed_by_an_opaque_piece_percent": 31, "daylight_through_a_10_nm_film_percent": 12, "width_of_hyperbolic_range_eV": 0.0, "absorption_of_a_small_sphere_in_water_um2_per_um3": {"400 to 700 nm": 9.6, "700 to 1350 nm": 3.2}, "mean_interband_ε2_from_800_to_2500_nm": 43}, "ground_state": {"method": "r²SCAN", "program": "dft", "energy_above_hull_meV_per_atom": 60, "magnetic_order": "none"}, "notes_on_the_results": {"notes": ["The free electrons' plasma energy is 4.87 eV (5.1 along a, 4.9 along b and 4.6 along c). The mean ε₁ first rises through zero at 1.03 eV, but with an ε₂ of 33 that is too damped to count as a plasmon. The lowest zero that is sharp, or has little loss, is the plasmon at 12.27 eV.", "Up to 8 eV, the mean ε₂ of the transitions between bands has a local peak of 49 at 1.6 eV. It is already over 1 at 0.3 eV, the lowest energy that is looked at, so no onset is given. A clear window, in which it stays under 1 just above the plasmon, is looked for only where the plasmon lies under 5 eV.", "At 633 nm, depending on the polarisation, it reflects 72% along a, 70% along b and 71% along c, a contrast of 2 points.", "The absorption of a small sphere of it in water has no strong, clear peak between 0.5 and 5 eV, but rises to 83 μm² per μm³ by 5 eV. The sphere's plasmon needs ε₁ near −3.5 and a small ε₂.", "From 0.99 eV to 1.14 eV, ε₁ is negative for one polarisation and positive for another, and that is the widest of several such stretches. But to count as hyperbolic it has to be larger in size than ε₂ in both, and no such range is 0.05 eV wide. Within that stretch it comes nearest at 1.05 eV, where ε is 4.4 + 39i along a, −6.2 + 33i along b and 5.7 + 29i along c."]}, "run_times": {"this_property": ["r²SCAN single point with independent-particle optics (13 atoms, 256 k-points, 128-point k-mesh for the optics, 176 bands, k·p interpolation between the k-points): 2.5 min on 4 vCPUs (AMD EPYC)."]}}